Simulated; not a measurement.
{"formula": "RbCl", "space_group": "Fm-3m", "property": "the elastic constants, and the bulk, shear and Young's moduli", "method": {"name": "small strains, starting from the crystal as relaxed in PBE+D3", "program": "our DFT code", "run_in": "PBE+D3", "as_run": ["Our DFT code strained the relaxed crystal, in PBE+D3."], "in_general": "The cell is strained slightly along each independent direction, its atoms are relaxed, and the elastic constants are read from the stresses, in the ground state's own method and magnetic order. The moduli are Hill's means for a dense polycrystal at 0 K. They say how a perfect crystal gives at first, and nothing of when it yields or breaks. Our DFT code, VASP or ABINIT gives the forces and stresses, and our own scripts fit the constants to them. Outside our DFT code they also relax the atoms, and they correct VASP's stress for its cutoff."}, "notes": ["Our DFT code strained the relaxed crystal, in PBE+D3."], "caution": "Some of these results are doubtful; see the notes after them.", "values": {"bulk_modulus_in_GPa": 16, "shear_modulus_in_GPa": 8, "Young's_modulus_in_GPa": 21}, "structure": {"cell": {"a": 6.588}, "sites": [["Rb", "4a", 0, 0, 0], ["Cl", "4b", 0.5, 0.5, 0.5]], "relaxed_in": "PBE+D3", "starting_structure": "a measured one from the Crystallography Open Database"}, "notes_on_the_results": {"notes": ["Elastic constants in GPa (atoms relaxed under strains of about 1%): C₁₁ = 39.7, C₁₂ = 4.6, C₄₄ = 4.6.", "A polycrystal, by Hill's mean: bulk modulus 16.3 GPa, shear modulus 8.2 GPa, Young's modulus 21.0 GPa, Poisson's ratio 0.29. The crystal is so anisotropic that the mean is only a rough guide, since Reuss's and Voigt's bounds put the shear modulus between 6.5 and 9.8 GPa."]}, "run_times": {"this_calculation": ["Our DFT code, PBE+D3 relaxation in a fixed cell for the elastic constants, 2 runs (2 atoms, 7×7×7 k-mesh, 1 step): 1 to 2 s each on 4 vCPUs (Intel Xeon)."]}}